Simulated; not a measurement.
{"formula": "CuZnRhF6", "space_group": "P4_2nm", "property": "phonon spectrum", "method": {"name": "harmonic phonons by finite displacements in r²SCAN", "program": "The DFT code for the forces and phonopy 4.13 for the interpolation, with our own scripts for the force constants and sums", "known_error": "In our tests of r²SCAN on insulators without moments, the highest optical frequency at Γ, without any longitudinal shift, was typically 1.3% from the measured one (91 crystals) and the entropy at 298 K 1.2% (62), with nine in ten within about 6 and 4%, but one soft polar mode was 30% too low."}, "notes": ["The force constants are from frozen waves at 6 distinct wavevectors, on a superlattice that is at least 9 Å across.", "The LO–TO splitting is from Born charges and ε∞ found by perturbation theory with r²SCAN.", "On a superlattice under 10 Å across the displacements may be off by 5% or more, since it has few of the long waves on which they rest.", "The sums over the modes are given whether or not the crystal survives to each temperature, and leave out anharmonicity and thermal expansion.", "An instability between the calculated wavevectors could be missed, as could a weak one to a uniform strain.", "The Debye temperature is that of a Debye spectrum with the same mean frequency, and can lie far from the usual one, which rests on the sound waves.", "The dispersion's lines are in the reciprocal axes of the conventional cell, and run from Γ up to the wave that doubles the primitive cell. A point with * is interpolated, which is least sure for the lowest branches, and can make a real mode imaginary. At ζ = 0 the longitudinal modes have their shift for that direction. On a superlattice under 10 Å across, a low mode with * can be off by half or more, as one was in our test of HfVGe.", "The remaining notes are on the crystal's structure and ground state.", "r²SCAN puts Cu's and Ag's filled d levels too high, so such a compound's gap is typically 1 to 2 eV too narrow, and can close."], "structure": {"cell": {"a": 4.752, "c": 9.571}, "sites": [["Cu", "2a", 0, 0, 0], ["Zn", "2a", 0, 0, 0.3305], ["Rh", "2a", 0, 0, 0.665], ["F", "4c", 0.1915, 0.1915, 0.5018], ["F", "4c", 0.1997, 0.1997, 0.825], ["F", "4c", 0.1996, 0.1996, 0.1688]], "relaxed_in": "r²SCAN", "starting_structure": "a calculated one from the Alexandria database"}, "values": {"has_imaginary_modes": false, "highest_frequency_cm-1": 531, "optical_frequencies_at_gamma_cm-1": [53, 71, 71, 77, 77, 104, 133, 136, 136, 152, 152, 171, 171, 172, 185, 189, 192, 197, 203, 203, 210, 214, 214, 218, 227, 227, 227, 245, 245, 281, 281, 281, 291, 298, 298, 301, 336, 356, 367, 406, 411, 411, 428, 450, 450, 452, 466, 466, 466, 496, 517], "frequencies_at_zone_boundary_cm-1": {"Z": [36, 36, 38, 38, 80, 80, 94, 94, 98, 98, 131, 131, 155, 155, 159, 159, 175, 175, 195, 195, 201, 201, 207, 207, 222, 222, 231, 231, 240, 240, 240, 240, 270, 270, 281, 281, 305, 305, 325, 325, 368, 368, 411, 411, 420, 420, 451, 451, 465, 465, 465, 465, 512, 512], "M": [49, 49, 66, 66, 95, 95, 110, 110, 123, 123, 138, 138, 140, 140, 151, 151, 173, 173, 175, 175, 192, 192, 194, 194, 197, 197, 230, 230, 250, 250, 264, 264, 282, 282, 290, 290, 301, 301, 317, 317, 363, 363, 402, 402, 413, 413, 452, 452, 463, 463, 471, 471, 494, 494], "A": [51, 51, 77, 77, 86, 86, 119, 120, 129, 129, 132, 137, 142, 143, 150, 151, 159, 159, 168, 168, 184, 184, 194, 199, 201, 217, 238, 238, 253, 253, 264, 264, 266, 266, 285, 299, 309, 309, 312, 321, 353, 357, 398, 413, 413, 421, 455, 455, 460, 464, 470, 470, 490, 498], "X": [73, 73, 90, 90, 97, 97, 103, 103, 120, 120, 124, 124, 145, 145, 154, 154, 155, 155, 187, 187, 188, 188, 206, 206, 210, 210, 217, 217, 226, 226, 262, 262, 268, 268, 288, 288, 314, 314, 330, 330, 362, 362, 397, 397, 412, 412, 427, 427, 457, 457, 473, 473, 530, 530], "R": [74, 74, 88, 88, 100, 100, 102, 102, 118, 118, 134, 134, 147, 147, 150, 150, 164, 164, 170, 170, 194, 194, 203, 203, 211, 211, 219, 219, 232, 232, 245, 245, 271, 271, 300, 300, 314, 314, 323, 323, 366, 366, 396, 396, 414, 414, 422, 422, 458, 458, 472, 472, 531, 531]}, "dispersion_cm-1": {"(ζ, 0, 0)": {"ζ = 0": [0, 0, 0, 53, 71, 72, 77, 77, 104, 133, 136, 138, 152, 158, 171, 172, 175, 185, 189, 192, 197, 203, 203, 211, 214, 217, 218, 227, 227, 234, 245, 245, 281, 281, 281, 291, 298, 299, 301, 336, 356, 367, 406, 411, 417, 428, 450, 452, 462, 465, 466, 486, 496, 517], "ζ = 1/4*": [39, 57, 72, 77, 81, 85, 86, 89, 106, 117, 128, 128, 151, 152, 157, 166, 178, 183, 190, 191, 193, 194, 201, 207, 211, 216, 221, 222, 227, 230, 249, 253, 267, 271, 278, 295, 301, 310, 326, 330, 358, 362, 408, 409, 420, 426, 428, 431, 456, 464, 465, 482, 520, 522], "ζ = 1/2": [73, 73, 90, 90, 97, 97, 103, 103, 120, 120, 124, 124, 145, 145, 154, 154, 155, 155, 187, 187, 188, 188, 206, 206, 210, 210, 217, 217, 226, 226, 262, 262, 268, 268, 288, 288, 314, 314, 330, 330, 362, 362, 397, 397, 412, 412, 427, 427, 457, 457, 473, 473, 530, 530]}, "(ζ, ζ, 0)": {"ζ = 0": [0, 0, 0, 53, 71, 72, 77, 77, 104, 133, 136, 138, 152, 158, 171, 172, 175, 185, 189, 192, 197, 203, 203, 211, 214, 217, 218, 227, 227, 234, 245, 245, 281, 281, 281, 291, 298, 299, 301, 336, 356, 367, 406, 411, 417, 428, 450, 452, 462, 465, 466, 486, 496, 517], "ζ = 1/4*": [40, 56, 64, 87, 87, 100, 101, 110, 110, 115, 124, 133, 145, 149, 153, 162, 166, 182, 182, 186, 186, 193, 194, 203, 212, 212, 213, 229, 231, 244, 254, 257, 265, 272, 279, 299, 299, 310, 327, 330, 356, 365, 401, 411, 412, 415, 429, 447, 451, 467, 468, 477, 509, 526], "ζ = 1/2": [49, 49, 66, 66, 95, 95, 110, 110, 123, 123, 138, 138, 140, 140, 151, 151, 173, 173, 175, 175, 192, 192, 194, 194, 197, 197, 230, 230, 250, 250, 264, 264, 282, 282, 290, 290, 301, 301, 317, 317, 363, 363, 402, 402, 413, 413, 452, 452, 463, 463, 471, 471, 494, 494]}, "(0, 0, ζ)": {"ζ = 0": [0, 0, 0, 53, 71, 71, 77, 77, 104, 133, 136, 136, 152, 152, 171, 171, 172, 189, 192, 192, 197, 203, 203, 214, 214, 218, 227, 227, 227, 228, 245, 245, 281, 281, 281, 293, 298, 298, 303, 336, 367, 377, 406, 411, 411, 430, 450, 450, 464, 465, 466, 466, 508, 517], "ζ = 1/4*": [18, 18, 50, 56, 56, 62, 88, 88, 97, 134, 134, 137, 146, 154, 154, 172, 172, 180, 191, 197, 203, 203, 210, 210, 213, 219, 226, 233, 233, 233, 243, 243, 275, 275, 281, 286, 302, 302, 313, 334, 366, 374, 411, 411, 411, 427, 450, 450, 464, 466, 466, 466, 509, 515], "ζ = 1/2": [36, 36, 38, 38, 80, 80, 94, 94, 98, 98, 131, 131, 155, 155, 159, 159, 175, 175, 195, 195, 201, 201, 207, 207, 222, 222, 231, 231, 240, 240, 240, 240, 270, 270, 281, 281, 305, 305, 325, 325, 368, 368, 411, 411, 420, 420, 451, 451, 465, 465, 465, 465, 512, 512]}}, "density_of_states": {"bin_width_cm-1": 40, "percent_of_modes": [1, 6, 11, 12, 13, 12, 9, 7, 5, 3, 9, 8, 2, 2]}, "mean_frequency_cm-1": 252, "mean_frequency_by_element_cm-1": {"Cu": 151, "Zn": 177, "Rh": 237, "F": 284}, "debye_temperature_of_the_mean_frequency_K": 483, "widest_gap_cm-1": 19, "branch_groups": [{"branches": 40, "range_cm-1": [0, 336], "kinetic_energy_percent": {"F": 60, "Cu": 15, "Zn": 15, "Rh": 11}}, {"branches": 2, "range_cm-1": [353, 377], "kinetic_energy_percent": {"F": 85, "Rh": 11}}, {"branches": 12, "range_cm-1": [396, 531], "kinetic_energy_percent": {"F": 87, "Rh": 12}}], "zero_point_energy_meV_per_atom": 46.8, "vibrational_free_energy_meV_per_atom": {"50 K": 47, "100 K": 44, "200 K": 31, "298 K": 9, "600 K": -100, "1000 K": -301}, "vibrational_entropy_J_per_K_mol_atoms": {"50 K": 2.0, "100 K": 7.2, "200 K": 17.7, "298 K": 25.8, "600 K": 41.9, "1000 K": 54.3}, "isochoric_heat_capacity_J_per_K_mol_atoms": {"50 K": 4.4, "100 K": 11.2, "200 K": 18.7, "298 K": 21.6, "600 K": 24.0, "1000 K": 24.6}, "isochoric_specific_heat_at_298_K_J_per_g_K": 0.563, "mean_on_site_force_constant_N_per_m": {"Cu": 103, "Zn": 144, "Rh": 481, "F": 108}, "rms_displacement_along_one_axis_at_298_K_Å": {"Cu": 0.105, "Zn": 0.093, "Rh": 0.079, "F": 0.117}, "rms_displacement_along_one_axis_at_0_K_Å": {"Cu": 0.047, "Zn": 0.043, "Rh": 0.034, "F": 0.065}, "rms_displacement_by_axis_at_298_K_Å": {"Cu": {"c": 0.089, "perpendicular to c": 0.112}, "Zn": {"c": 0.084, "perpendicular to c": 0.097}, "Rh": {"c": 0.074, "perpendicular to c": 0.081}, "F": {"c": 0.105, "perpendicular to c": 0.123}}}, "ground_state": {"method": "r²SCAN", "program": "dft", "energy_above_hull_meV_per_atom": 97, "magnetic_order": "none"}, "notes_on_the_results": {"notes": ["The optical frequencies at Γ are without the shift of the longitudinal modes, which takes none above the highest.", "The zone's boundary is listed only where a wave doubles the cell. The softest mode there has 31% of its kinetic energy on F, 28% on Rh, 26% on Cu and 15% on Zn, and moves the atoms mostly perpendicular to c. Cu moves furthest."]}, "run_times": {"this_property": ["r²SCAN single point (18 atoms, 288 k-points): 39 s on 4 vCPUs (AMD EPYC).", "r²SCAN single point, 74 runs: from 22 s (18 atoms, 288 k-points) to 2.4 min (36 atoms, 144 k-points) on 16 vCPUs, summing to 69 min.", "r²SCAN DFPT permittivity and Born charges with their ground state (18 atoms, 192 k-points, further k-points of its own for the field's response): 35 s on 16 vCPUs (AMD EPYC).", "phonopy, phonon spectrum and thermal properties from given force constants (18 atoms): 3 s on 4 vCPUs (AMD EPYC).", "phonopy, phonon density of states from given force constants (18 atoms): 2 s on 4 vCPUs (AMD EPYC).", "phonopy, phonon dispersion from given force constants (18 atoms): 2 s on 4 vCPUs (AMD EPYC).", "Together these used 19 vCPU-hours."]}}